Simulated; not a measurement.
{"formula": "LaPtCuGe2", "space_group": "P4/nmm", "property": "Bader charges", "method": {"name": "r²SCAN, with Bader's analysis of the density", "program": "our DFT code", "known_error": "In our tests on over 100 crystals, our DFT code's and VASP's mean charges of an element differed by 0.01 e in the median, and by about 0.3 e at most, in perchlorates, where our DFT code's match a calculation with all the electrons."}, "notes": ["Sites are numbered by element in the order of the structure's list, and are given only where an element's atoms differ by 0.05 e or more.", "A Bader charge is not an oxidation state: in a salt it's usually smaller, and in an alloy it also counts how the atoms share the space.", "Our own script averages the atoms' charges, and gives any maximum of the density on a bond between two like atoms of a non-metal or metalloid to those atoms.", "Electrons between the atoms, as in an electride, count as an atom's unless the density has a maximum there.", "The values leave out spin–orbit coupling."], "structure": {"origin_choice": 2, "cell": {"a": 4.328, "c": 10.11}, "sites": [["La", "2c", 0.25, 0.25, 0.2437], ["Pt", "2c", 0.25, 0.25, 0.6254], ["Cu", "2a", 0.75, 0.25, 0], ["Ge", "2b", 0.75, 0.25, 0.5], ["Ge", "2c", 0.25, 0.25, 0.8743]], "relaxed_in": "r²SCAN", "starting_structure": "a calculated one from the Open Quantum Materials Database"}, "values": {"mean_charges_e": {"La": 1.61, "Pt": -1.29, "Cu": -0.22, "Ge": -0.06}, "charges_of_unlike_sites_e": {"Ge1": 0.34, "Ge2": -0.45}, "mean_basin_volumes_Å3": {"La": 21.3, "Pt": 23.2, "Cu": 15.4, "Ge": 17.4}}, "ground_state": {"method": "r²SCAN", "program": "our DFT code", "energy_above_hull_meV_per_atom": 0, "magnetic_order": "none"}, "notes_on_the_results": {"notes": ["The remaining notes are on the crystal's structure and ground state.", "The crystal's relaxation began in space group P2_1/m with 10 atoms in the primitive cell, and ended within 0.03 Å of the higher symmetry of space group P4/nmm."]}, "run_times": {"this_property": ["Our DFT code, r²SCAN single point with Bader charges (10 atoms, 486 k-points): 18 s on 16 vCPUs (AMD EPYC)."]}}